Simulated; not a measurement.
{"formula": "Cd2SnSiAs4", "space_group": "I-4", "property": "point defect", "of": {"defect": "P on Si's site"}, "method": {"name": "HSE06 supercell at one k-point, with the atoms held where r²SCAN+rVV10 left them after a search in PBEsol, and corrected for its size", "program": "VASP 6.6.1, with our DFT code for the band gap and the permittivities, and pydefect 0.10.1 for the correction", "known_error": "Twenty donors' levels were 0.13 eV from measured ones on average, but the eight deeper than 0.1 eV were 0.3 off and the worst 1.2."}, "notes": ["Charges from +1 to −3 were calculated, in a supercell of 48 atoms whose images lie 11.1 Å apart. There, at one mean-value k-point, away from Γ, VASP relaxed 18 defect structures with PBEsol, and then, with r²SCAN+rVV10, the best at each charge that the defect held. A relaxation stops, often at its first step in the second functional, once it is predicted to gain under 4 meV more in the first or 8 meV in the second, and that gain is counted. One that runs out of steps may have up to 50 meV left. The size correction (after Kumagai and Oba) uses a static permittivity of 15.1 to 15.3 by axis.", "Only the nearest neighbours are listed, so longer bonds may be left out.", "A shallow level's depth isn't the hybrid's own, since the model takes its mass and permittivity from the study in r²SCAN."], "caution": "The crystal's structure or ground state is in some doubt; see the notes after the results.", "structure": {"cell": {"a": 6, "c": 11.447}, "sites": [["Cd", "2a", 0, 0, 0], ["Cd", "2c", 0, 0.5, 0.25], ["Sn", "2b", 0, 0, 0.5], ["Si", "2d", 0, 0.5, 0.75], ["As", "8g", 0.2279, 0.2697, 0.6333]], "relaxed_in": "r²SCAN+rVV10", "starting_structure": "a calculated one, made by putting other elements into a structure from the Materials Project or the Crystallography Open Database and relaxing it with the learned potential PET-OMat"}, "values": {"host_band_gap_eV": 0.91, "stable_charges": [1, 0], "transition_levels": [{"charges": "+1/0", "above_valence_band_eV": 0.91, "below_conduction_band_eV": 0.0, "kind": "shallow donor"}]}, "ground_state": {"method": "r²SCAN+rVV10", "program": "our DFT code", "energy_above_hull_meV_per_atom": 2, "magnetic_order": "none"}, "notes_on_the_results": {"notes": ["VASP then ran HSE06 on three of the defect's structures and on the perfect cell, with the atoms held. Those are the states that were stable in r²SCAN or might become so, and the hybrid hasn't tested any other charge. The valence-band top is the perfect cell's highest level, moved by r²SCAN's step from its k-point to the true top, and the gap of 0.9 eV is HSE06's by our DFT code. These values leave out spin–orbit coupling, which narrows the ground state's gap by 0.07 eV.", "As the Fermi level rises through the gap, the defect's charge goes from +1 to 0. (+1/0) is shallow: no deeper state of its electron was found, and a hydrogen-like model with a calculated band mass of 0.073 free-electron masses binds it by under 0.01 eV. No negative state was found to be stable in the gap (though the crossing (+1/−1) lies only 0.38 eV inside the conduction band).", "Counting from the valence-band top, the study from r²SCAN+rVV10's energies, in the same gap, has (+1/0) shallow, under 0.01 eV from the conduction-band bottom by a hydrogen-like model.", "At a charge of +1, it has 4 As at 2.33 Å, where Si had 4 As at 2.36 Å.", "The remaining notes are on the crystal's structure and ground state.", "At its size, the gap in r²SCAN+rVV10 is typically 20 to 40% too narrow, by our tests, and can be under half the real one."]}, "run_times": {"this_property": ["Our DFT code, r²SCAN single point, 2 runs (8 atoms): 10 s (4×4×4 k-mesh) and 17 s (200 k-points) on 4 vCPUs (AMD EPYC).", "Our DFT code, r²SCAN single point with band energies, 3 runs (8 atoms, 5×5×5 k-mesh): from 9 s (bands at 4 k-points) to 34 s (bands at 97 k-points) on 4 vCPUs (AMD EPYC), summing to 54 s.", "Our DFT code, HSE06 single point with band energies (8 atoms, 75 k-points, bands at 3 k-points): 76 s on 16 vCPUs (AMD EPYC).", "Our DFT code, r²SCAN DFPT Γ-point phonons, permittivity and Born charges with their ground state (8 atoms, 200 k-points, further k-points of its own for the field's response): 2.5 min on 16 vCPUs (AMD EPYC).", "pydefect, finite-size charge corrections, 21 runs: 2 to 4 s each on 4 vCPUs, summing to 52 s.", "Its runs, timed or not, include those on the perfect crystal, and the semilocal search for the defect's structures."]}}